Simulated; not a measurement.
{"formula": "LaGeSbO6", "space_group": "P312", "property": "band gap under pressure", "method": {"name": "r²SCAN, from cells of slightly less and more volume with the shape and atoms relaxed, at 0 K", "program": "dft", "known_error": "In our tests of r²SCAN on nine mostly stiff crystals without moments, the gap's dE/d ln V was on average 1.0 eV from the measured one and its dE/dP 7 meV per GPa, though a soft crystal's error per GPa can be many times that."}, "notes": ["The slopes leave out spin–orbit coupling, which can change them.", "The remaining notes are on the crystal's structure and ground state.", "The gap in r²SCAN is typically 20 to 30% too narrow, by our tests."], "values": {"gap_slope_with_pressure_meV_per_GPa": 44.1, "gap_slope_with_log_volume_eV": -6.58, "least_direct_gap_slope_with_log_volume_eV": -6.39, "hydrostatic_bulk_modulus_GPa": 149}, "structure": {"cell": {"a": 5.127, "c": 5.246}, "sites": [["La", "1a", 0, 0, 0], ["Ge", "1d", "1/3", "2/3", 0.5], ["Sb", "1f", "2/3", "1/3", 0.5], ["O", "6l", 0.0116, 0.3803, 0.2933]], "relaxed_in": "r²SCAN", "starting_structure": "a calculated one, made by putting other elements into a structure from the Materials Project or the Crystallography Open Database and relaxing it with the learned potential PET-OMat"}, "ground_state": {"method": "r²SCAN", "program": "dft", "energy_above_hull_meV_per_atom": 0, "band_gap_eV": 4.45, "band_gap_with_spin_orbit_eV": 4.45, "magnetic_order": "none"}, "notes_on_the_results": {"notes": ["With 2% less and more volume (steps of 0.02 in ln V), and the shape and atoms relaxed, the pressure changes by +3.11 and −2.86 GPa, which is a bulk modulus of 149 GPa. Each 1% of volume changes a by 0.23% and c by 0.53%.", "The r²SCAN gap changes by +132 meV when squeezed and by −132 meV when stretched, so dE/d ln V is −6.58 eV and dE/dP is 44.1 meV per GPa.", "The least direct gap changes by +127 meV when squeezed and by −129 meV when stretched, so its dE/d ln V is −6.39 eV and its dE/dP is 42.8 meV per GPa."]}, "run_times": {"this_property": ["r²SCAN relaxation in a fixed cell, 5 runs (9 atoms, 448 k-points): from 7 s (1 step) to 15 s (4 steps) on 16 vCPUs (AMD EPYC), summing to 58 s.", "r²SCAN single point with band energies, 3 runs (9 atoms, bands at 35 k-points): from 10 s (96 k-points) to 10 s (81 k-points) on 4 vCPUs (AMD EPYC), summing to 30 s.", "Together these used 17 vCPU-minutes."]}}